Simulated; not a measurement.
{"formula": "LiBaF3", "space_group": "Pm-3m", "property": "the electronic and static permittivities, Born charges and optical vibrations at Γ", "method": {"name": "a repeat of the dielectric response, starting from the crystal as relaxed in r²SCAN", "program": "VASP 6.6.1", "run_in": "r²SCAN", "the_first_calculation_was_run_in": "r²SCAN", "as_run": ["VASP calculated the response to a field from finite fields, and the vibrations at Γ from displacements in r²SCAN, for the crystal as our DFT code relaxed it."], "by_quantity": ["birefringence: r²SCAN, of the electrons alone, at long wavelengths; in size", "refractive index: r²SCAN, of the electrons alone, at long wavelengths"], "the_first_calculation_in_general": "Perturbation theory gives the electronic permittivity and, except in most magnets, the Born charges. Where it can't take the ground state's functional, another stands in. Harmonic vibrations give the ions' part. Against measurements, r²SCAN's electronic permittivity was typically 5% off (HSE06's 2%), at worst 31% high or 66% low, and the top frequency 3%. Across 120 crystals, r²SCAN's static permittivity was typically 4% off below 20, and 21% above. Our DFT code gives the electrons' response and force constants. A repeat uses VASP. Our own scripts take slopes where runs give only forces or Berry phases, impose symmetry and sum rules, find the modes, and apply Gonze and Lee's formulas.", "caveats": ["VASP's response to a field is on a fixed k-mesh, and unlike our DFT code's has no test of its own error."]}, "notes": ["VASP calculated the response to a field from finite fields, and the vibrations at Γ from displacements in r²SCAN, for the crystal as our DFT code relaxed it.", "VASP's response to a field is on a fixed k-mesh, and unlike our DFT code's has no test of its own error. We set its finite fields up to 2.5 times as strong as those from which VASP warns of tunnelling."], "values": {"electronic_permittivity": 2.5, "static_permittivity": 12.6, "refractive_index": 1.582, "birefringence": 0, "lowest_optical_vibration_at_Γ_in_cm⁻¹": 138, "highest_vibration_at_Γ_without_the_longitudinal_shift_in_cm⁻¹": 404, "highest_vibration_at_Γ_with_the_longitudinal_shift_in_cm⁻¹": 515}, "structure": {"cell": {"a": 3.982}, "sites": [["Li", "1a", 0, 0, 0], ["Ba", "1b", 0.5, 0.5, 0.5], ["F", "3d", 0.5, 0, 0]], "relaxed_in": "r²SCAN", "starting_structure": "a calculated one from the Materials Project"}, "notes_on_the_results": {"notes": ["Electronic permittivity ε∞, with the ions held: 2.50. Well below the gap and above the vibrations, the mean gives a refractive index of 1.582.", "Born charges in e, as means over directions: Li +1.04, Ba +2.72, F −1.25 (principal values −1.37, −1.37 and −1.03).", "Static permittivity, with the ions free and the cell held: 12.6. Of the 10.1 that the ions add to the mean, 8.86 comes from the vibration at 138 cm⁻¹ (kinetic energy 66% F and 31% Ba) and 1.04 from that at 404 cm⁻¹ (89% Li and 11% F). The polar vibrations' mean frequency, weighted by what each adds and taken over inverse squares, is 147 cm⁻¹.", "Optical vibrations at Γ, without the longitudinal shift, in cm⁻¹: 138* (×3), 195 (×3), 328* (×3), 404* (×3). Those marked * are infrared-active. The lowest one's kinetic energy is 66% F and 31% Ba, and the highest one's 89% Li and 11% F. With the field that a long polar wave brings, the highest frequency in any direction is 515 cm⁻¹, and that vibration's kinetic energy is 69% Li and 28% F."]}, "run_times": {"this_calculation": ["VASP, r²SCAN finite-field permittivity and Born charges with their ground state (5 atoms, 5×5×5 k-mesh): 7.5 min on 16 vCPUs (AMD EPYC).", "VASP, r²SCAN forces in one displaced cell for Γ phonons, 8 runs (5 atoms, 128 k-points): 25 to 36 s each on 16 vCPUs, summing to 3.9 min.", "Together these used 3.0 vCPU-hours."]}}